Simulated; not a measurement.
{"formula": "LaGaIrO6", "space_group": "P-31c", "property": "lattice thermal conductivity", "of": {"temperature_K": 300}, "method": {"name": "the phonons' Boltzmann equation with three-phonon, four-phonon and isotope scattering but none by spins, and wave-like tunnelling between branches, on forces from r²SCAN", "program": "The DFT code, phono3py 4.13 and FourPhonon 1.3, with our own scripts for the force constants", "known_error": "In our test of r²SCAN near 300 K on 44 crystals that are bonded in three dimensions, it lay typically 13% above single crystals' measured values and 50% above polycrystals', and one in ten was off by a factor of 2. None of those was a metal or a magnet, or held hydrogen."}, "notes": ["The crystal is taken as perfectly ordered, and any mixing of its elements on one kind of site, as in a solid solution, would usually lower the conductivity, and greatly if their masses differ widely.", "The conductivity is a mean over directions, for the perfect lattice as it is at 0 K, whether or not that survives to this temperature.", "The force constants were fitted to the forces in 40 randomly displaced supercells, with Born charges found by perturbation theory with PBEsol+U, on the crystal as relaxed in that, with a U of 2.5 eV on Ir.", "The strongest bonds set the cubic forces' share, which says little of a loosely held atom.", "The carriers' medians are weighted by the heat that each mode carries, and that of the free path needn't be the product of the other two. These medians follow whichever modes still carry the heat, so more scattering can raise them.", "Branches are counted from the lowest at each wavevector.", "The phonons' mesh has 405 wavevectors, and a listed mode's share of the heat is that of all its equivalent wavevectors together. The modes nearest Γ also stand for the longer waves that the mesh misses, so their shares, and those of the lowest frequencies, depend on the mesh.", "Tunnelling between branches is in the conductivity, and is left out of the shares of the heat and of the medians.", "The heat capacity and the diffusivity too are the vibrations' alone.", "Wavevectors q are in the reciprocal axes of the conventional cell.", "The values leave out spin–orbit coupling.", "The remaining notes are on the crystal's structure and ground state.", "The magnetic orders were compared without spin–orbit coupling, which is strong on Ir, and can change which is lowest.", "r²SCAN can choose the wrong magnetic order, or give one to a crystal that really has none."], "caution": "Some of these results are doubtful; see the notes after them.", "structure": {"cell": {"a": 5.153, "c": 10.382}, "sites": [["La", "2b", 0, 0, 0], ["Ga", "2c", "1/3", "2/3", 0.25], ["Ir", "2d", "2/3", "1/3", 0.25], ["O", "12i", 0.0078, 0.3747, 0.6465]], "relaxed_in": "r²SCAN", "starting_structure": "a calculated one from the Alexandria database"}, "values": {"conductivity_W_per_m_K": 3.6, "conductivity_by_axis_W_per_m_K": {"a": 3.8, "b": 3.8, "c": 3.3}, "isotopically_pure_conductivity_W_per_m_K": 3.6, "conductivity_in_100_nm_grains_W_per_m_K": 2.9, "conductivity_by_axis_within_one_100_nm_grain_W_per_m_K": {"a": 3.0, "b": 3.0, "c": 2.5}, "frequency_below_which_heat_is_carried_in_100_nm_grains_cm-1": {"50%": 63, "90%": 192}, "percent_of_heat_by_the_lowest_three_branches_in_100_nm_grains": 55, "lattice_thermal_diffusivity_mm2_per_s": 1.5, "isochoric_heat_capacity_MJ_per_m3_K": 2.41, "heat_carriers": {"median_free_path_nm": 15, "median_speed_km_per_s": 2.6, "median_lifetime_ps": 6.0, "percent_of_heat_capacity_that_carries_half_the_heat": 1.7}, "frequency_below_which_heat_is_carried_cm-1": {"50%": 56, "90%": 156}, "percent_of_heat_by_frequency_cm-1": {"0 to 50": 43, "50 to 100": 41, "100 to 150": 6, "150 to 200": 3, "200 to 250": 2, "250 to 300": 2, "over 300": 3}, "percent_of_heat_by_branch": {"1": 18, "2": 22, "3": 23, "4": 8, "5": 7, "6": 3, "7 to 54": 19}, "modes_that_carry_the_most_heat": [{"branch": 3, "at": "q = (1/9, 0, 0)", "equivalent_wavevectors": 6, "frequency_cm-1": 48, "speed_km_per_s": 5.6, "lifetime_ps": 14, "percent_of_heat": 6.8}, {"branch": 2, "at": "q = (1/9, 0, 1/5)", "equivalent_wavevectors": 12, "frequency_cm-1": 28, "speed_km_per_s": 3.1, "lifetime_ps": 23, "percent_of_heat": 5.5}, {"branch": 1, "at": "q = (1/9, 0, 1/5)", "equivalent_wavevectors": 12, "frequency_cm-1": 27, "speed_km_per_s": 3.1, "lifetime_ps": 21, "percent_of_heat": 5.0}, {"branch": 3, "at": "q = (0, 0, 1/5)", "equivalent_wavevectors": 2, "frequency_cm-1": 32, "speed_km_per_s": 4.8, "lifetime_ps": 49, "percent_of_heat": 4.5}, {"branch": 3, "at": "q = (1/9, 0, 1/5)", "equivalent_wavevectors": 12, "frequency_cm-1": 57, "speed_km_per_s": 5.1, "lifetime_ps": 6.0, "percent_of_heat": 4.0}, {"branch": 2, "at": "q = (1/9, 0, 0)", "equivalent_wavevectors": 6, "frequency_cm-1": 28, "speed_km_per_s": 3.3, "lifetime_ps": 19, "percent_of_heat": 3.1}, {"branch": 2, "at": "q = (1/9, 1/9, 0)", "equivalent_wavevectors": 6, "frequency_cm-1": 40, "speed_km_per_s": 2.8, "lifetime_ps": 17, "percent_of_heat": 1.4}, {"branch": 2, "at": "q = (1/9, 0, 2/5)", "equivalent_wavevectors": 12, "frequency_cm-1": 44, "speed_km_per_s": 2.9, "lifetime_ps": 8.8, "percent_of_heat": 1.4}], "heat_capacity_weighted_anharmonic_linewidth_percent_of_frequency": 2.4, "cubic_forces_at_classical_thermal_displacements_percent_of_harmonic": 15, "four_phonon_percent_of_heat_carrying_phonons_scattering": 5, "tunnelling_percent_of_conductivity": 9}, "ground_state": {"method": "r²SCAN", "program": "dft", "energy_above_hull_meV_per_atom": 11, "magnetic_order": "antiferromagnetic", "kind_of_order_is_decided_in_this_method": false}, "notes_on_the_results": {"notes": ["The forces are those of the antiferromagnetic state that was calculated, at 0 K. Its spins then have less symmetry than the crystal, so the fit averages the force constants over their domains, and misses the harmonic forces by 0.9%. Heat that the spins carry is left out, and so is their scattering of phonons. That scattering would lower the lattice's part, above all where the spins are disordered. In our test at 300 K, MnF₂, MnO and MnTe, and NiO and Fe₂O₃ with a U, came out at 0.7 to 1.4 times their measured conductivities, but Cr₂O₃ at 3.4 times.", "The conductivity would be 5% higher without four-phonon scattering, and 1% lower in the relaxation-time approximation.", "Our own correction for the longest sound waves, which phono3py's mesh samples poorly, gives 11% of the conductivity.", "The grains' walls are taken to scatter every phonon. The conductivity in grains includes 0.31 W/(m K) of tunnelling, which was calculated again with the walls' scattering added to the modes' widths. The values by axis within one grain include tunnelling.", "Tunnelling isn't calculated again for the mean values without four-phonon scattering and with one isotope of each element, but is held at 0.31 W/(m K).", "By the fitted force constants, the lowest optical mode at Γ is 71 cm⁻¹, moving the atoms mostly perpendicular to c, with 54% of its kinetic energy on Ir, 26% on O and 19% on Ga; and the lowest mode of the waves that double the cell, at M, is 10 cm⁻¹, moving the atoms mostly perpendicular to c, with 53% of its kinetic energy on La, 22% on Ir and 17% on O. Under 40 cm⁻¹ the fit can be off by tens of cm⁻¹, and can hide a weak instability. A mode can be low because its atoms are heavy, so these shares needn't show which atom is held most loosely.", "In its harmonic spectrum, by frozen waves, a mode at Γ or on the zone's boundary is too soft, beside the calculation's noise, to be sure of its frequency or that it's real.", "The remaining notes are on the crystal's structure and ground state.", "The magnetic order is undecided, since the states that were compared may fill their orbitals differently.", "Without a U, the gap in r²SCAN of a compound with moments on an open d shell can be several times too narrow."]}, "run_times": {"this_property": ["Drawing of randomly displaced supercells: 3 s on 4 vCPUs (AMD EPYC).", "r²SCAN single point, 44 runs (spin-polarised): from 37 s (144 atoms, 4 k-points) to 3.0 min (180 atoms, 9 k-points) on 16 vCPUs (AMD EPYC), summing to 54 min.", "PBEsol+U single point, 6 runs (36 atoms, 24 k-points, spin-polarised): 23 to 46 s each on 4 vCPUs (Intel Xeon), summing to 3.8 min.", "PBEsol+U single point, 2 runs (36 atoms, spin-polarised): 23 s (96 k-points) and 23 s (90 k-points) on 16 vCPUs (AMD EPYC).", "PBEsol+U search for the lowest filling of the orbitals (36 atoms, 6 k-points, spin-polarised, light settings): 23 s on 4 vCPUs (Intel Xeon).", "PBEsol+U relaxation (36 atoms, 54 k-points, spin-polarised, 6 steps): 31 s on 16 vCPUs (AMD EPYC).", "PBEsol+U single point with band energies, 3 runs (36 atoms, 90 k-points, spin-polarised): from 26 s (bands at 10 k-points) to 1.7 min (bands at 121 k-points) on 16 vCPUs (AMD EPYC), summing to 2.7 min.", "PBEsol+U DFPT permittivity and Born charges with their ground state (36 atoms, 90 k-points, further k-points of its own for the field's response, spin-polarised): 4.8 min on 16 vCPUs (AMD EPYC).", "phono3py and FourPhonon, phonon Boltzmann transport with three-phonon scattering and randomly sampled four-phonon processes, after a fit of force constants to given forces (18 atoms, 405 three-phonon q-points): 3.6 min on 16 vCPUs (AMD EPYC).", "Together these used 18 vCPU-hours."]}}